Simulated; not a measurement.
{"series": "The cleavage of CoSn-type CoSn", "what_changes": "the plane", "about": "These values are gathered from the members' own records, and the series may have further members that aren't given here. A pair of members is compared in the methods that have both. The methods disagree on it if two put it in opposite orders, each by more than any stated margin, and it's otherwise too close to tell if one is within that margin. Signs are counted likewise. A percentage is null where the mean size is within the margin. Agreement between methods doesn't show that they're right.", "quantities": [{"quantity": "the lowest relaxed work of separation, in J/m²", "methods_and_checks": ["The work of separation is the energy to part the crystal at a cut, per unit area, and so is the sum of the two new faces' energies. The rigid one moves the two sides apart with no atom relaxed, and the traction is its slope with the opening. r²SCAN relaxed a member in VASP 6.6.1 (a patched build), and any other functional is a single point on its structures, strained to its own lattice but for HSE06 and r²SCAN+rVV10. The main method missed its check against published measurements, most of them taken from abstracts or at second hand: Griffith's toughness was off by 64% (1.3 MPa√m) at the median of 12 measured planes of metallic crystals, and too low in 9, as plastic flow adds to the real one, and the order was right in 60% of the pairs whose measurements differ by over 30%. The plane of lowest toughness was one that is seen to cleave most readily in 36 of 47 crystals."]}, {"quantity": "the rigid work of separation, in J/m²"}, {"quantity": "the peak of the rigid traction, in GPa"}, {"quantity": "Griffith's toughness at its least, in MPa√m", "methods_and_checks": ["The work of separation is the energy to part the crystal at a cut, per unit area, and so is the sum of the two new faces' energies. The rigid one moves the two sides apart with no atom relaxed, and the traction is its slope with the opening. r²SCAN relaxed a member in VASP 6.6.1 (a patched build), and any other functional is a single point on its structures, strained to its own lattice but for HSE06 and r²SCAN+rVV10. The main method missed its check against published measurements, most of them taken from abstracts or at second hand: Griffith's toughness was off by 64% (1.3 MPa√m) at the median of 12 measured planes of metallic crystals, and too low in 9, as plastic flow adds to the real one, and the order was right in 60% of the pairs whose measurements differ by over 30%. The plane of lowest toughness was one that is seen to cleave most readily in 36 of 47 crystals."]}]}